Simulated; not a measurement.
{"formula": "TiC", "space_group": "Fm-3m", "property": "relaxed structure and ground state", "method": {"name": "LDA", "program": "dft", "in_general": "The crystal is relaxed with density functional theory in a plane-wave PAW code, using LDA, the local density approximation, with spin. DFT starts from a learned potential's guess (PET-MAD or PET-OMat) where that lies near the starting structure, and from the starting structure too where the guess goes far. A few collinear magnetic orders are tried wherever a moment survives, and the relaxation keeps the starting symmetry unless such an order lowers it. All this is at 0 K, for perfectly ordered crystals, without zero-point energy, spin–orbit coupling, a Hubbard U or long-range dispersion forces.", "caveats": ["Its PAW files were made for PBE, and in tests two programs' LDA formation energies typically differed by 0.01 eV per atom, and by 0.02 in oxides."]}, "values": {"volume_Å3_per_atom": 9.67, "density_g_per_cm3": 5.14, "formation_energy_eV_per_atom": -0.934, "band_gap_eV": 0.0, "magnetic_order": "none"}, "structure": {"cell": {"a": 4.261}, "sites": [["Ti", "4a", 0, 0, 0], ["C", "4b", 0.5, 0.5, 0.5]], "relaxed_in": "LDA", "starting_structure": "a measured one from the Crystallography Open Database", "before_relaxation": {"space_group": "Fm-3m", "cell": {"a": 4.328}, "sites": [["Ti", "4a", 0, 0, 0], ["C", "4b", 0.5, 0.5, 0.5]]}}, "measured": ["Measured at an unlisted temperature: a = 4.328 Å (Acta Chemica Scandinavica A 32, 89, 1978; COD 9012564). The relaxed volume is 4.6% smaller."], "notes_on_the_results": {"notes": ["Relaxed TiC: space group Fm-3m, 2 atoms in the primitive cell, 9.67 Å³ per atom, 5.14 g/cm³", "Neighbours: Ti has 6 C at 2.13 Å and 12 Ti at 3.01 Å [TiC₆ octahedron]. C has 6 Ti at 2.13 Å.", "Formation energy: −0.934 eV per atom, from ω-Ti (space group P6/mmm; LDA puts this form 24 meV per atom lower than hcp Ti) and graphite (space group P6_3/mmc).", "Magnetism: no moments. No lower state came from starting with parallel spins.", "Band gap (LDA): none, so it is a metal. Its electrons could fill whole bands, but these overlap the next by at least 1.07 eV. The density of states at the Fermi level, averaged over about 0.1 eV, is 0.14 per eV per atom."]}, "run_times": {"this_calculation": ["LDA single point, 4 runs (2 atoms): from 1 s (432 k-points, spin-polarised) to 2 s (14×14×14 k-mesh, spin-polarised, light settings) on 4 vCPUs (AMD EPYC), summing to 5 s.", "LDA relaxation, 2 runs (2 atoms): 2 s (17×17×17 k-mesh, 4 steps) and 3 s (22×22×22 k-mesh, 2 steps) on 4 vCPUs (AMD EPYC).", "LDA single point with band energies (2 atoms, 13×13×13 k-mesh, bands at 332 k-points): 1 s on 4 vCPUs (AMD EPYC).", "Together these used 44 vCPU-seconds."]}}